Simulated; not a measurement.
{"formula": "SrCo2B2", "space_group": "I4/mmm", "property": "electric field gradients and quadrupole couplings", "method": {"name": "r²SCAN", "program": "dft", "known_error": "In our tests on 74 crystals, 83 quadrupole couplings of various elements lay typically 10% from the measured ones, and within 25% four times in five, though small ones can be far off."}, "notes": ["The gradients are for atoms at rest. Vzz is the tensor's principal value of largest size. A coupling is the size of eQVzz/h, for the isotope's tabulated quadrupole moment Q (Stone, IAEA, INDC(NDS)-0833, 2021)."], "caution": "Some of these results are doubtful; see the notes after them.", "values": {"sites": {"Sr": {"Vzz_1e21_V_per_m2": -11.1, "asymmetry": 0.0, "isotope": "87Sr", "quadrupole_coupling_size_MHz": 81.5, "highest_NQR_line_MHz": 13.6}, "Co": {"Vzz_1e21_V_per_m2": 2.1, "asymmetry": 0.0, "isotope": "59Co", "quadrupole_coupling_size_MHz": 21.3, "highest_NQR_line_MHz": 4.56}, "B": {"Vzz_1e21_V_per_m2": 1.13, "asymmetry": 0.0, "Vzz_axis": "along c", "isotope": "11B", "quadrupole_coupling_size_MHz": 1.11, "highest_NQR_line_MHz": 0.556}}}, "structure": {"cell": {"a": 3.603, "c": 10.498}, "sites": [["Sr", "2a", 0, 0, 0], ["Co", "4d", 0, 0.5, 0.25], ["B", "4e", 0, 0, 0.3213]], "relaxed_in": "r²SCAN", "starting_structure": "a calculated one, made by putting other elements into a structure from the Materials Project or the Crystallography Open Database and relaxing it with the learned potential PET-OMat"}, "ground_state": {"method": "r²SCAN", "program": "dft", "energy_above_hull_meV_per_atom": 0, "magnetic_order": "none"}, "notes_on_the_results": {"notes": ["By Löwdin's projections, B's p orbital along the axis of Vzz holds 0.81 electrons, and the two across it 0.90 each on average. These counts move charge from anions to cations, so they compare only between sites with like neighbours, and to about 0.03 electron. In our tests an imbalance of under 0.2 electron followed the gradient poorly.", "At Sr and Co, a coarser mesh of k-points may change the gradient by up to a quarter, or by 0.04 × 10²¹ V/m² where it is small."]}, "run_times": {"this_property": ["r²SCAN single point with electric field gradients, 2 runs (5 atoms): 11 s (2,700 k-points) and 22 s (6,561 k-points) on 4 vCPUs (AMD EPYC).", "r²SCAN single point (5 atoms, 1,600 k-points): 13 s on 4 vCPUs (AMD EPYC).", "Together these used 3.1 vCPU-minutes."]}}